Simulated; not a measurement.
{"formula": "BaH2SiP4O14", "space_group": "P-1", "property": "electronic permittivity and Born charges", "method": {"name": "HSE06 perturbation theory, with the ions held, on the structure from r²SCAN", "program": "dft", "known_error": "In our tests of HSE06 on 19 crystals without moments, the electronic permittivity was typically 2% from the measured one, and at worst 35% too low, but no tested crystal was molecular or hydrogen-bonded."}, "notes": ["The indices and the reflectance, at normal incidence, hold well below the gap and above the vibrations, and the polarisability is by Clausius and Mossotti's relation. A single permittivity is a mean over directions, and the single index and the reflectance follow from the mean electronic permittivity. The principal indices are listed lowest first, and the birefringence is their spread.", "Tensors have x along a and y in the plane of a and b, and a Born tensor is that of the atom at its site's listed position, with a row for each direction of the field. An element's sites are numbered in the structure's order.", "The structure's stability wasn't tested in HSE06.", "The remaining notes are on the crystal's structure and ground state.", "The gap in r²SCAN is typically 20 to 30% too narrow, by our tests."], "structure": {"cell": {"a": 4.614, "b": 6.613, "c": 9.024, "alpha": 75.14, "beta": 85.55, "gamma": 75.82}, "sites": [["Ba", "1a", 0, 0, 0], ["H", "2i", 0.4582, 0.4583, 0.1693], ["Si", "1b", 0, 0, 0.5], ["P", "2i", 0.0954, 0.5614, 0.7376], ["P", "2i", 0.4138, 0.1687, 0.6651], ["O", "2i", 0.0736, 0.2285, 0.3642], ["O", "2i", 0.1137, 0.5613, 0.1658], ["O", "2i", 0.1491, 0.0743, 0.6483], ["O", "2i", 0.2884, 0.4258, 0.6267], ["O", "2i", 0.3206, 0.6118, 0.8349], ["O", "2i", 0.3542, 0.8524, 0.4616], ["O", "2i", 0.4871, 0.9093, 0.172]], "relaxed_in": "r²SCAN", "starting_structure": "a measured one from the Crystallography Open Database"}, "values": {"electronic_permittivity": 2.53, "refractive_index": 1.59, "principal_refractive_indices": [1.569, 1.587, 1.616], "birefringence": 0.046, "reflectance_below_the_gap": 0.052, "electronic_polarisability_Å3_per_formula_unit": 20.8, "electronic_permittivity_tensor": [[2.6, -0.04, -0.02], [-0.04, 2.51, -0.02], [-0.02, -0.02, 2.49]], "born_charges_e": [{"site": "Ba", "mean": 2.76, "tensor": [[2.75, 0.05, -0.05], [-0.05, 2.39, -0.24], [0.05, -0.32, 3.12]]}, {"site": "H", "mean": 0.88, "tensor": [[1.81, -0.6, 0.01], [-0.33, 0.47, 0.01], [0.03, -0.03, 0.36]]}, {"site": "Si", "mean": 4.31, "tensor": [[4.43, -0.28, 0.65], [0.24, 4.46, -0.16], [-0.54, 0.25, 4.03]]}, {"site": "P1", "mean": 3.52, "tensor": [[3.51, 0.32, -0.18], [-0.24, 3.88, 0], [0.05, -0.44, 3.17]]}, {"site": "P2", "mean": 3.6, "tensor": [[3.62, -0.17, -0.2], [-0.05, 3.77, 0.12], [0.14, 0.43, 3.42]]}, {"site": "O1", "mean": -1.7, "tensor": [[-1.21, 0.09, -0.1], [0.09, -2.17, 0.94], [-0.04, 0.83, -1.72]]}, {"site": "O2", "mean": -1.6, "tensor": [[-2.09, -0.07, 0.45], [-0.03, -1.41, 0.25], [0.37, 0.39, -1.3]]}, {"site": "O3", "mean": -1.75, "tensor": [[-2.2, -0.55, -0.45], [-0.7, -1.49, -0.32], [-0.4, -0.42, -1.55]]}, {"site": "O4", "mean": -1.66, "tensor": [[-1.06, 0.41, 0.17], [0.54, -2.79, -0.36], [0.15, -0.29, -1.13]]}, {"site": "O5", "mean": -1.48, "tensor": [[-2.23, 0.03, -0.39], [-0.02, -1.12, -0.18], [-0.4, -0.13, -1.08]]}, {"site": "O6", "mean": -1.73, "tensor": [[-2.09, 0.59, 0.7], [0.56, -1.45, -0.4], [0.65, -0.4, -1.64]]}, {"site": "O7", "mean": -1.62, "tensor": [[-1.65, 0.08, -0.3], [0.08, -1.1, 0.14], [-0.31, 0.08, -2.09]]}]}, "ground_state": {"method": "r²SCAN", "program": "dft", "energy_above_hull_meV_per_atom": 0, "magnetic_order": "none"}, "run_times": {"this_property": ["HSE06 single point (22 atoms, 12 k-points): 12 s on 16 vCPUs (Intel Xeon).", "HSE06 DFPT permittivity and Born charges with their ground state (22 atoms, 12 k-points, further k-points of its own for the field's response): 1.9 min on 16 vCPUs (Intel Xeon).", "Together these used 33 vCPU-minutes."]}}